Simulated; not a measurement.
{"formula": "Y2Ti2Si2C", "space_group": "I4/mmm", "property": "magnetic moments under pressure", "method": {"name": "r²SCAN, from cells of slightly less and more volume with the shape and atoms relaxed, at 0 K", "program": "dft", "known_error": "In our tests of r²SCAN on three strongly magnetic metals, the net moment's fall with pressure was within 12% of the measured one in two of them, but three times too small in YFe₂, and in 29 crystals whose d ln m/d ln V was 1 or more, another meta-GGA found no magnetic order in half, and typically differed by a factor of two in the rest."}, "notes": ["The remaining notes are on the crystal's structure and ground state.", "r²SCAN can give a metal moments that are too large, or that the real one lacks, and can choose the wrong order."], "caution": "Some of these results are doubtful; see the notes after them.", "structure": {"cell": {"a": 4.147, "c": 14.948}, "sites": [["Y", "4e", 0, 0, 0.1676], ["Ti", "4c", 0, 0.5, 0], ["Si", "4e", 0, 0, 0.3761], ["C", "2a", 0, 0, 0]], "relaxed_in": "r²SCAN", "starting_structure": "a calculated one from the Alexandria database"}, "values": {"log_moment_slope_with_log_volume": 1.47, "hydrostatic_bulk_modulus_GPa": 109}, "ground_state": {"method": "r²SCAN", "program": "dft", "energy_above_hull_meV_per_atom": 5, "magnetic_order": "ferromagnetic"}, "notes_on_the_results": {"notes": ["With 2% less and more volume (steps of 0.02 in ln V), and the shape and atoms relaxed, in the same magnetic order, the pressure changes by +2.28 and −2.08 GPa, which is a bulk modulus of 109 GPa. Each 1% of volume changes a by 0.30% and c by 0.40%.", "The integral of the spin density's size, which is 0.32 μB per atom, changes by −3.23% when squeezed and by +2.64% when stretched, so d ln m/d ln V is 1.47. The net moment changes by −0.047 and +0.035 μB per formula unit.", "Its elastic constants didn't settle whether the structure is mechanically stable, and these results are for it with its symmetry kept."]}, "run_times": {"this_property": ["r²SCAN relaxation in a fixed cell, 7 runs (7 atoms, 800 k-points, spin-polarised): from 12 s (1 step) to 21 s (4 steps) on 16 vCPUs, summing to 1.8 min."]}}